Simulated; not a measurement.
{"formula": "Ti4CAs2N", "space_group": "P-3m1", "property": "plasma frequency and Fermi velocity", "method": {"name": "r²SCAN", "program": "The DFT code and BoltzTraP2 26.3.1", "known_error": "In our tests on 28 metals, its plasma frequencies missed the measured ones by 13% in the median and were mostly too high, most of all in the magnets Fe and FeSn, at 1.7 and 2.6 times the measured."}, "notes": ["BoltzTraP2 interpolated the bands from 553 irreducible k-points. The sums over the Fermi surface are at 300 K, without spin–orbit coupling. The plasma frequency is Drude's, unscreened. All electrons are taken to have one mean free path λ, which isn't calculated. Correlations that make electrons heavier are left out."], "values": {"plasma_frequency_eV": 3.34, "rms_fermi_velocity_1e5_m_per_s": 3.33, "resistivity_times_mean_free_path_1e-16_ohm_m2": 15.4, "lowest_plasma_frequency_eV": 3.31, "highest_plasma_frequency_eV": 3.36, "resistivity_times_mean_free_path_along_best_axis_1e-16_ohm_m2": 14.8, "resistivity_times_mean_free_path_along_worst_axis_1e-16_ohm_m2": 16.7}, "structure": {"cell": {"a": 3.201, "c": 11.757}, "sites": [["Ti", "2d", "1/3", "2/3", 0.0964], ["Ti", "2d", "1/3", "2/3", 0.408], ["C", "1a", 0, 0, 0], ["As", "2d", "1/3", "2/3", 0.7469], ["N", "1b", 0, 0, 0.5]], "relaxed_in": "r²SCAN", "starting_structure": "a calculated one, made by putting other elements into a structure from the Materials Project or the Crystallography Open Database and relaxing it with the learned potential PET-OMat"}, "ground_state": {"method": "r²SCAN", "program": "dft", "energy_above_hull_meV_per_atom": 60, "magnetic_order": "none"}, "notes_on_the_results": {"notes": ["The plasma frequency is 3.36 eV in the ab plane and 3.31 along c, with a root mean square of 3.34. On their own k-mesh, these sums have 0.50 states per eV and atom at the Fermi level.", "The resistivity times λ is 14.8 × 10⁻¹⁶ Ω m² in the ab plane and 16.7 along c, with a harmonic mean of 15.4."]}, "run_times": {"this_property": ["r²SCAN single point with band energies (8 atoms, 576 k-points, bands at 100 k-points): 13 s on 4 vCPUs (AMD EPYC).", "r²SCAN single point with band energies, 4 runs (8 atoms, 576 k-points): from 7 s (bands at 216 k-points) to 12 s (bands at 320 k-points) on 16 vCPUs (AMD EPYC), summing to 39 s.", "BoltzTraP2, band interpolation and Boltzmann transport, 3 runs (8 atoms, 7 bands): from 5 s (100 irreducible k-points) to 8 s (553 irreducible k-points) on 4 vCPUs (Intel Xeon), summing to 18 s.", "Together these used 12 vCPU-minutes."]}}